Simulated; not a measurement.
{"formula": "LiCuVO4", "space_group": "Imma", "property": "vacancy", "of": {"defect": "V vacancy", "charge": 0}, "method": {"name": "r²SCAN supercell, relaxed in a fixed cell", "program": "dft", "known_error": "In 25 pure metals the vacancy's energy was 0.3 eV from the measured one on average and up to 1.1 eV off, and five vacancies other than O's in compounds with a gap were 0.2 to 1.1 eV too low; no alloy or metallic compound was checked, and of magnetic compounds only two oxides, whose O vacancies were 0.3 and 0.9 eV too high."}, "notes": ["It is in an antiferromagnetic supercell of 112 atoms that repeats every 11.3 Å.", "In the compound the chemical potential of V is at most its element's, and wherever it is lower, the vacancy costs less by as much.", "Only the neutral defect was calculated, though in a crystal with a gap a charged one may cost less.", "The remaining notes are on the crystal's structure and ground state.", "r²SCAN can choose the wrong magnetic order, or give one to a crystal that really has none."], "caution": "Some of these results are doubtful; see the notes after them.", "structure": {"cell": {"a": 5.638, "b": 5.739, "c": 8.764}, "sites": [["Li", "4c", 0.25, 0.25, 0.25], ["Cu", "4a", 0, 0, 0], ["V", "4e", 0, 0.25, 0.6164], ["O", "8h", 0, 0.0137, 0.7269], ["O", "8i", 0.2366, 0.25, -0.001]], "relaxed_in": "r²SCAN", "starting_structure": "a measured one from the Crystallography Open Database"}, "values": {"formation_energy_with_its_atom_put_in_its_element_eV": 11.47, "the_same_with_no_atom_moved_eV": 15.85, "element_as": "bcc V (space group Im-3m)", "change_of_net_moment_muB": 1.0}, "ground_state": {"method": "r²SCAN", "program": "dft", "energy_above_hull_meV_per_atom": 5, "magnetic_order": "antiferromagnetic"}, "notes_on_the_results": {"notes": ["Those differ slightly, which adds to the error of any difference between the runs, and can by itself fail a check.", "A magnetic order or a slight distortion makes its V atoms unlike, and this is the cheapest that was calculated.", "Relaxing moves the nearest atoms: 4 O by between 1.00 Å inwards and 0.32 Å outwards. That counts only the distance from the site, and the whole move is up to 1.61 Å. The distances that shorten by 0.4 Å or more, to under 3.6 Å, are 1 O–O from 2.71 to 1.23 Å, 1 Cu–O from 3.68 to 3.09 Å, 2 Li–O from 4.46 to 3.17 Å, 2 Cu–O from 4.44 to 3.52 Å, 2 O–O from 3.93 to 3.11 Å and 2 O–O from 4.90 to 3.44 Å.", "The crystal's gap in r²SCAN is 1.08 eV, and the vacancy leaves 2.0 electrons in it, about 0.4 eV above the valence band, and 2.0 empty states in it, about 0.7 eV above the valence band. Further filled levels lie up to about 0.3 eV above the valence band.", "A learned potential (PET-OMat) gave DFT its first guesses. It also pushed the atoms around this vacancy to look for other minima, and the lowest that it reached in that way led DFT to the form that counts. Such a search can miss a still lower one. 14 further starting structures for DFT had a new bond or two between the vacancy's anions, or one anion moved into the empty site. Those gave no clearly lower form. Also relaxed: another V from its first guess, 0.04 eV higher (its largest move is O's 1.62 Å, its shortest new contact is O–O at 1.23 Å and its highest filled level lies about 0.5 eV above the valence band); V from its first guess, 0.06 eV higher (its largest move is O's 1.58 Å, its shortest new contact is O–O at 1.22 Å and its highest filled level lies about 0.4 eV above the valence band); another V from a pushed guess, 0.09 eV higher (its largest move is O's 1.58 Å, its shortest new contact is O–O at 1.21 Å and its highest filled level lies about 0.3 eV above the valence band); another V from a starting structure with bonded anions, 1.11 eV higher; another V from a starting structure with an anion in the empty site, 1.19 eV higher; V from a starting structure with bonded anions, 1.23 eV higher; V from a starting structure with bonded anions, 1.28 eV higher; another V from a starting structure with bonded anions, 1.38 eV higher; V from the undistorted crystal, 2.48 eV higher; another V from a starting structure with bonded anions, 2.48 eV higher; V from a starting structure with bonded anions, 2.69 eV higher; another V from the undistorted crystal, 2.76 eV higher; and 2 more.", "The remaining notes are on the crystal's structure and ground state.", "Learned potentials relaxed some other structures of this formula and put them higher, and DFT didn't calculate them, so one may still be lower.", "Without a U, the gap in r²SCAN of a compound with moments on an open d shell can be several times too narrow."]}, "run_times": {"this_property": ["The learned potential PET-OMat, relaxations of a supercell with a vacancy (111 atoms, 2 defect positions): 3.5 min on 16 vCPUs (Intel Xeon).", "r²SCAN relaxation in a fixed cell, 23 runs (8 k-points, spin-polarised): from 72 s (111 atoms, 5 steps) to 11 min (111 atoms, 29 steps) on 16 vCPUs (AMD EPYC), summing to 1.8 h.", "r²SCAN single point, 31 runs (spin-polarised): from 14 s (28 atoms, 64 k-points) to 3.2 min (111 atoms, 8 k-points) on 16 vCPUs (AMD EPYC), summing to 44 min.", "r²SCAN relaxation in a fixed cell (111 atoms, 8 k-points, spin-polarised, 13 steps): 49 min on 16 vCPUs (AMD EPYC).", "Together these used 54 vCPU-hours.", "Its runs, timed or not, include those on the perfect crystal, but not any shared ones behind its element's energy."]}}